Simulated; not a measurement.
{"formula": "Ba2SmMoO6", "space_group": "P-1", "property": "magnetic ordering temperature, exchange couplings and magnons", "method": {"name": "r²SCAN+U (U = 2.7 eV on Mo) fit to collinear orders' energies, with a classical Monte Carlo", "program": "Our DFT code and UppASD 6.0.2", "known_error": "On oxides and fluorides with a U it was mostly too low, and came within a quarter of the measured ordering temperature for 7 of 9 in our first test but only 1 of 11 in a second, where it gave 0.1 to 2 times the measured one, and it was far too high for a ferromagnetic iodide."}, "notes": ["These values belong to the calculated collinear order, which may well not be the real one, and another order would have others.", "The couplings are from the energies of collinear orders, with the relaxed crystal held. 21 runs were made, in cells of up to 40 atoms. The k-meshes have 32 to 64 points.", "The Curie–Weiss temperature is much rougher than an ordering temperature, and can have the wrong sign where couplings compete.", "A coupling's neighbours are the number of such pairs that an atom of its first site has, on average.", "With the same couplings, quantum spins S would have mean-field and Curie–Weiss temperatures (S + 1)/S times as large as these classical ones.", "With a U the couplings and magnons may still be too strong. Classical spins order too low, which can hide that in the temperature.", "The remaining notes are on the crystal's structure and ground state.", "Sm is calculated as trivalent, with its 4f electrons held in the core, so their moment and levels are left out. Its PAW file is pslibrary's, regenerated with an added f projector that was set by agreement with VASP.", "Sm's empty 4f level may really lie below the conduction band, and narrow the gap.", "The gap in r²SCAN+U may be too narrow, but a U on Mo or W can also open a gap in a crystal that is really a metal.", "r²SCAN+U can choose the wrong magnetic order, or give one to a crystal that really has none.", "A U can give moments to a compound with one d electron that really has none, as it does the metal SrVO₃, and VO₂, whose ions really pair.", "With a U, an order of the d orbitals can distort a crystal far more than it really does."], "caution": "Some of these results are doubtful; see the notes after them.", "values": {"neel_temperature_without_4f_moments_K": 30, "mean_field_temperature_without_4f_moments_K": 55, "curie_weiss_temperature_without_4f_moments_K": -52, "model_keeps_the_order": null, "magnon_bandwidth_meV": null, "mean_spins_with_what_they_induce_μB": {"Mo": 1.0}, "chief_couplings": [{"pair": "Mo–Mo", "distance_Å": 5.97, "neighbours": 2, "spins": "opposed", "J_meV": 0.06}, {"pair": "Mo–Mo", "distance_Å": 5.97, "neighbours": 2, "spins": "opposed", "J_meV": -0.04}, {"pair": "Mo–Mo", "distance_Å": 6.0, "neighbours": 2, "spins": "parallel", "J_meV": 0.25}, {"pair": "Mo–Mo", "distance_Å": 6.0, "neighbours": 2, "spins": "parallel", "J_meV": 0.21}, {"pair": "Mo–Mo", "distance_Å": 6.05, "neighbours": 2, "spins": "opposed", "J_meV": -3.69}, {"pair": "Mo–Mo", "distance_Å": 6.07, "neighbours": 2, "spins": "opposed", "J_meV": -3.22}, {"pair": "Mo–Mo", "distance_Å": 8.36, "neighbours": 2, "spins": "parallel", "J_meV": -0.14}, {"pair": "Mo–Mo", "distance_Å": 8.53, "neighbours": 2, "spins": "parallel", "J_meV": -0.13}]}, "structure": {"cell": {"a": 5.965, "b": 5.98, "c": 6.001, "alpha": 119.13, "beta": 119.23, "gamma": 91.11}, "sites": [["Ba", "2i", 0.2486, 0.7458, 0.4959], ["Sm", "1a", 0, 0, 0], ["Mo", "1e", 0.5, 0.5, 0], ["O", "2i", 0.2303, 0.698, 0.0009], ["O", "2i", 0.2744, 0.278, 0.5314], ["O", "2i", 0.3008, 0.2298, 0.9818]], "relaxed_in": "r²SCAN+U (U = 2.7 eV on Mo)", "starting_structure": "a calculated one from the Materials Project"}, "ground_state": {"method": "r²SCAN+U", "program": "our DFT code", "energy_above_hull_meV_per_atom": 0, "magnetic_order_without_4f_moments": "antiferromagnetic"}, "notes_on_the_results": {"notes": ["They are fitted to E = −Σ J e·e over pairs of unit vectors, so a positive J favours parallel spins. There are 8 couplings, out to 8.5 Å, which take in those of longer bonds. The fit misses the energies by 0.02 meV per spin, where those energies span 15 meV per spin. The 4f spins of Sm are left out, since those electrons are held in the core. So these results are for the other spins alone. In the real crystal the 4f spins couple to those, which can change the order, its temperature and its magnons, most where the other spins' own couplings are weak.", "All of one atom's couplings add up to: Mo +14.2 meV. In such a sum each counts as positive where it favours this order. In the model, parallel spins lie 14 meV per spin above this order, with the structure held.", "Cooled in UppASD, the model ends in a spiral or canted state, 0.01 meV per spin below this order. That gain is 0.1% of the cooled state's energy. In that state the Mo–Mo pairs at 6.00 Å that are parallel in this order have a mean cosine of +0.81, and the Mo–Mo pairs at 8.36 Å that are parallel in this order have a mean cosine of +0.31. The gain is under twice what the fit misses its own energies by, so it doesn't show which state is really lower.", "In a classical Monte Carlo (UppASD) the cooled state orders at 30 K, against 55 K in mean field. That state isn't the collinear order that was calculated, but is nearly level with it and has no net moment either, so its temperatures are taken for the crystal's.", "The remaining notes are on the crystal's structure and ground state.", "The crystal's relaxation began in space group I4/m with 10 atoms in the primitive cell, and didn't keep that symmetry."]}, "run_times": {"this_property": ["Our DFT code, r²SCAN+U single point, 21 runs (spin-polarised): from 17 s (20 atoms, 64 k-points) to 85 s (40 atoms, 36 k-points) on 16 vCPUs, summing to 16 min.", "UppASD, classical Heisenberg Monte Carlo temperature scan with the model's ground state and spin waves (2 spins and 16 couplings per cell, supercells of some thousands of spins): 48 s on 16 vCPUs (AMD EPYC).", "Together these used 4.4 vCPU-hours."]}}